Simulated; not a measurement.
{"formula": "Hf2(CN2)N2", "space_group": "P-3m1", "property": "point defect", "of": {"defect": "interstitial Cu"}, "method": {"name": "r²SCAN supercell at one k-point, searched from several starting structures in PBEsol, relaxed in VASP, given its energies by single points in our DFT code, corrected for its size, and set against HSE06's band edges", "program": "VASP 6.6.1 for the supercells' structures, with our DFT code for their energies, our DFT code for the band edges and the permittivity, and pydefect 0.10.1 for the correction", "known_error": "Twenty-nine levels of Ti to Cu, nearly all in tetrahedral semiconductors, were 0.2 eV from measured ones on average, but both in gaps of over 3.5 eV were 0.8 too high; formation energies were 0.5 eV off for Schottky and Frenkel pairs, nearly all in halides, and a like calculation of neutral oxygen vacancies was 0.8 eV off. All those tests but the oxygen vacancies' had VASP's energies for the supercells, and not our DFT code's. The cells weren't relaxed again in our DFT code, which would usually change the energies only slightly. A capture's relaxation and emission peak are more sensitive to that."}, "notes": ["Charges from +3 to −1 were calculated, in a supercell of 63 atoms whose images lie 10.1 Å apart. There, at one mean-value k-point, away from Γ, VASP relaxed 14 defect structures with PBEsol, and then, with r²SCAN, the best at each charge that the defect held. A relaxation stops, often at its first step in the second functional, once it is predicted to gain under 4 meV more in the first or 8 meV in the second, and that gain is counted. One that runs out of steps may have up to 50 meV left. The size correction (after Kumagai and Oba) uses a static permittivity of 16.9 to 18.3 by axis.", "The remaining notes are on the crystal's structure and ground state.", "The gap in r²SCAN is typically 20 to 30% too narrow, by our tests."], "caution": "Some of these results are doubtful; see the notes after them.", "values": {"host_band_gap_eV": 3.54, "stable_charges": [3, 1, -1], "transition_levels": [{"charges": "+3/+1", "above_valence_band_eV": 0.02, "below_conduction_band_eV": 3.52}, {"charges": "+1/-1", "above_valence_band_eV": 2.47, "below_conduction_band_eV": 1.07}], "formation_energy_with_fermi_level_at_valence_band_top_eV": {"+3": 0.96, "+2": 1.17, "+1": 1.01, "0": 3.78, "-1": 5.95}, "formation_energy_with_fermi_level_in_mid_gap_eV": 2.78, "growth_for_these_energies": {"favours_the_defect": "most", "chemical_potentials_from_elements_at_0_K_eV": {"Cu": 0.0}, "in_equilibrium_with": ["elemental Cu"]}, "unpaired_electrons": {"+3": 2, "+1": 0, "-1": 0}, "capture_of_a_carrier": {"charge_before": -1, "captures": "hole", "zero_phonon_line_eV": 2.17, "relaxation_energy_eV": 0.87, "mean_phonon_energy_meV": null, "huang_rhys_factor": null, "classical_barrier_to_nonradiative_capture_eV": null, "emission_peak_if_radiative_eV": 1.31, "emission_width_at_300_K_eV": 0.64}}, "structure": {"cell": {"a": 3.515, "c": 8.04}, "sites": [["Hf", "2d", "1/3", "2/3", 0.3358], ["C", "1a", 0, 0, 0], ["N", "2c", 0, 0, 0.1524], ["N", "2d", "1/3", "2/3", 0.6057]], "relaxed_in": "r²SCAN", "starting_structure": "a calculated one, made by putting other elements into a structure from the Materials Project or the Crystallography Open Database and relaxing it with the learned potential PET-OMat"}, "ground_state": {"method": "r²SCAN", "program": "our DFT code", "energy_above_hull_meV_per_atom": 0, "magnetic_order": "none"}, "notes_on_the_results": {"notes": ["Aligned by the mean electrostatic potential, HSE06's valence-band top lies 0.42 eV below r²SCAN's, and its conduction-band bottom 0.32 eV above r²SCAN's, whose gap is 2.81 eV with the supercell's settings. These values leave out spin–orbit coupling, which hardly changes the ground state's gap. Unless it is said below, a deep level stays put while those edges move, so its depth changes by that edge's shift.", "The formation energies and levels are from single points in our DFT code with r²SCAN, at the same k-point, on the structures that VASP relaxed: the perfect cell's and the defect's at charges of +3, +2, +1, 0 and −1. The elements' energies are our DFT code's too, as the chemical potentials are. The structures, the spins, the orbitals that decide which states count and the relaxation that follows a capture are VASP's. So are r²SCAN's own gap and band edges above.", "The level (+3/+1) takes more than one electron at once (negative U), and there the charge +2 lies 0.19 eV higher. The level (+1/−1) takes more than one electron at once (negative U), and there the charge 0 lies 0.30 eV higher.", "At a charge of +1, it has 4 N at 2.06 Å and 3 C at 2.38 Å. At a charge of +3, with two unpaired electrons and 55% of the atoms' spin on one Cu and two N, it has 4 N at 1.98 to 2.04 Å. At a charge of −1, it has 3 C at 1.90 to 2.56 Å, 2 N at 2.05 to 2.30 Å and 1 Hf at 2.76 Å.", "At a charge of −1 the defect can capture a hole from the valence-band top, which frees 2.17 eV. The atoms then move, and give 0.87 eV to phonons, so the emission peaks at 1.31 eV. Of that relaxation, 0.22 eV is the correction for the cell's size, mostly for the ions' polarisation beyond it. The motion and its forces are only those within the cell. By the forces that set off that motion, the phonons' mean energy is 76 meV, and so the Huang–Rhys factor is 11. That makes the band 0.60 eV wide at half its height in the cold, and 0.64 eV at 300 K. The two states' parabolas cross 0.49 eV up, which is the classical barrier to capture without light. Any error in HSE06's gap passes into these energies. This capture is at the level (0/−1), 2.17 eV above the valence-band top and 1.37 eV below the conduction-band bottom. That isn't among the levels above, since the state at a charge of 0 misses being stable by 0.30 eV where it comes nearest. In that state, with one unpaired electron and 63% of the atoms' spin on two N and one Cu, it has 3 C at 1.98 to 2.41 Å, 4 N at 2.15 to 2.24 Å and 3 Hf at 2.76 to 2.86 Å. The atoms' path between the two charges isn't known, so the phonons' energy, the Huang–Rhys factor and the barrier can't be trusted. This isn't the light of a transition within Cu's own d or f shells, which wasn't calculated. In our tests in GaN, this method's emission peaks were 0.15 to 0.9 eV too low.", "Where Cu has a partly filled d or f shell, its levels are less sure, since r²SCAN misplaces such a shell. That near the valence-band top, and at so high a charge, (+3/+1) may not lie in the gap at all, given the error of the correction for the cell's size.", "The level (+3/+1) lies inside r²SCAN's own valence band, and would leave the gap if it moved with that edge to HSE06's. Each charge's spin was chosen at a k-point that splits degenerate levels, and in PBEsol unless another came close there, so a higher one may be the true one. Only its likeliest places were calculated, so a lower one may have been missed. Only the nearest neighbours are listed, so longer bonds may be left out. HSE06 often makes so wide a gap too narrow, by a few tenths of an eV or, in the widest, by over 2 eV, so levels may lie further from one edge or both than is given, and one just inside the true gap may be missed. The edges' error also passes into the formation energies of charged states, and of those with a shallow or localised carrier."]}, "run_times": {"this_property": ["Our DFT code, r²SCAN single point, 7 runs: from 6 s (7 atoms, 144 k-points) to 50 s (64 atoms, 1 k-point, spin-polarised, charged cell) on 4 vCPUs, summing to 3.9 min.", "Our DFT code, HSE06 single point with band energies (7 atoms, 144 k-points, bands at 1 k-point): 23 s on 16 vCPUs (AMD EPYC).", "Our DFT code, r²SCAN single point with band energies (7 atoms, 243 k-points, bands at 4 k-points): 6 s on 4 vCPUs (AMD EPYC).", "Our DFT code, r²SCAN DFPT Γ-point phonons, permittivity and Born charges with their ground state (7 atoms, 144 k-points, further k-points of its own for the field's response): 16 s on 16 vCPUs (AMD EPYC).", "pydefect, finite-size charge corrections, 17 runs: 2 to 3 s each on 4 vCPUs, summing to 40 s.", "Its runs, timed or not, include those on the perfect crystal, and any on an element, but not those behind its hull of competing phases."]}}